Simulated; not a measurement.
{"title": "On β-ZrF₄(-111), one Zr atom takes 3 hfac in exchange for the surface's halide", "sort": "ligand exchange", "process": "A model of a step in thermal atomic layer etching. Materials and reagents are varied systematically, so this pair needn't be a known or workable etch.", "surface": "β-ZrF₄(-111). The reacting atom is one of the top Zr atoms, chosen for its low coordination. It starts with 6 F as neighbours, of which 1 F is terminal.", "notation": "Each energy is that of its equation's right side less the left, so it's negative where energy is released. What isn't in square brackets is a gas. hfac is hexafluoroacetylacetonate.", "series": [{"series": "On fluorides and fluorinated surfaces, a metal atom takes 3 hfac in exchange for the surface's halide", "what_changes": "the surface", "here": "β-ZrF₄(-111)"}, {"series": "On surfaces of ZrF₄, a metal atom takes 3 hfac in exchange for the surface's halide", "what_changes": "the face or the site", "here": "β-ZrF₄(-111)"}, {"series": "On β-ZrF₄(-111), one Zr atom takes 3 of an anionic ligand in exchange for the surface's halide", "what_changes": "the ligand", "here": "hfac"}, {"series": "On β-ZrF₄(-111), one Zr atom takes one hfac after another", "what_changes": "their number", "here": 3}], "method": {"slab": "The slab was cut from the crystal, at r²SCAN+rVV10's lattice, as a stoichiometric and nonpolar one whose ending the learned potential PET-MAD chose. Both its sides were relaxed in r²SCAN+rVV10 before its lowest atoms were held. For this record DFT relaxed all but the 40 held atoms of the slab's 135 (Zr₂₇F₁₀₈), in a periodic cell of 12.59 by 15.35 Å at 112° (1.80 nm²) that is 30 Å high.", "dft": "Plane-wave PAW DFT in our DFT code, with a cutoff of 570 eV (around which the plane waves fade out), the Γ point alone, Gaussian smearing of 0.02 eV and a dipole correction. Each gas is one molecule in a box, at the same cutoff. Structures were converged on r²SCAN+rVV10's own forces, to 0.03 eV/Å unless a doubt says otherwise, by our optimiser, in which a learned potential only chooses the next point. Each energy is then a single point with a search for lower electronic states, magnetic ones included. The values in HSE06-D3(BJ), rev-vdW-DF2, RPBE and ωB97M-V are such single points on r²SCAN+rVV10's structures, and not those methods' own minima or saddles. RPBE has no dispersion term, so can put a state that dispersion binds, as it does a large adsorbed molecule, far too high.", "search": "Each changed surface was searched with the potential PET-MAD-S 1.6, learned from r²SCAN without spin, with D3(BJ) added, in 432 to 480 relaxations from random starts, short hot dynamics, ligands placed anew and hops of anions. Only forms in which every ligand is whole and bonded to the reacting atom, and no other metal atom has moved by over 1.6 Å, were counted. Those counts include a deeper search, from new starts and with more moves of anions, for the surface with 2 hfac on its Zr atom and 2 F fewer, the surface with 3 hfac on its Zr atom and 3 F fewer and the surface without its Zr atom and 4 F. The vacancy was also searched without the limit on moves, which gained 0.1 eV at most. Molecules' shapes and spins were searched with the learned potential OrbMol-v2. DFT relaxed the lowest one or few of each, and its own lowest is given. A lower form may exist.", "crystal": "The bulk crystal is ZrF₄ in the space group C2/c, relaxed in r²SCAN+rVV10, with a 3×3×4 mesh of k-points."}, "known_errors": ["This sort missed our check against the temperatures at which chlorosilanes and TiCl₄ begin to etch fluoride powders, which tests only an order. Over 17 cases, the energy of an atom's whole removal from one flat face in r²SCAN+rVV10 put 28 of 38 like pairs (74%) in the measured order, where the mark was 75% and chance gives 50%. Those cases rest on seven slabs, and no other ligand or sort of surface was tested.", "A search with twice the effort and another seed led DFT to a form of one of the changed surfaces over 0.1 eV lower in 11 of 46 repeated cases (by up to 1.33 eV). Those repeats were made without any deeper search. On halides, slabs with 1.5 to 2.1 times the atoms changed 12 cases' energies by 0.076 eV on average (2.1% of their mean size), and by at most 0.22. VASP, on the same structures and where it found the same total moments, changed 26 cases' energies by 0.035 eV on average (1.3% of their mean size), and by at most 0.18. A finer k-mesh changed 24 cases' energies by 0.007 eV on average (0.2% of their mean size), and by at most 0.08.", "With two or more ligands on the atom, one search alone can miss a far lower form. ", "Molecules and crystals passed our check of the changes between like cases, against measured or tabulated enthalpies, which include the vibrations that these energies lack. r²SCAN+rVV10's mean errors, with their shares of the enthalpies' mean size, were 0.17 eV (5%) for 19 sublimations of halides, 0.10 eV (9%) for 13 gaseous dimers and adducts, 0.31 eV (33%) for 9 gas reactions that each exchange two to four F for Cl (half of it from InF₃ alone) and 0.33 eV (35%) for 4 reactions that form gaseous acetylacetonates. In the first two groups its values mostly lie above the enthalpies. On r²SCAN+rVV10's structures the four shares were 4, 8, 50 and 52% in HSE06-D3(BJ); 11, 10, 39 and 46% in rev-vdW-DF2; 43, 42, 41 and 53% in RPBE; 4, 5, 35 and 24% in ωB97M-V.", "Energies are electronic ones, extrapolated to no smearing, with no zero-point, thermal or entropy terms and no spin–orbit coupling. They hold for this slab and coverage, and the slab's size wasn't varied for this case.", "These are differences between minima. No barrier was calculated, nor any decomposition of the ligands, and each gas is the one written molecule, though some would condense or form larger ones."], "values": [{"quantity": "energy to take up the last ligand from its acid", "definition": "[the surface with 2 hfac on its Zr atom and 2 F fewer] + Hhfac → [the surface with 3 hfac on its Zr atom and 3 F fewer] + HF", "eV": {"r²SCAN+rVV10": -0.08, "HSE06-D3(BJ)": 0.2, "rev-vdW-DF2": 0.08, "RPBE": 1.0, "ωB97M-V": -0.14}, "agreement": "The 4 methods with dispersion disagree on the sign, and span 0.34 eV. RPBE, without dispersion, has the opposite sign to r²SCAN+rVV10."}, {"quantity": "energy for the atom to leave with its ligands", "definition": "[the surface with 3 hfac on its Zr atom and 3 F fewer] → [the surface without its Zr atom and 4 F] + ZrF(hfac)₃", "eV": {"r²SCAN+rVV10": 2.33, "HSE06-D3(BJ)": 1.88, "rev-vdW-DF2": 1.55, "RPBE": -1.26, "ωB97M-V": 2.32}, "agreement": "The 4 methods with dispersion agree on the sign, and span 0.78 eV, or 33% of r²SCAN+rVV10's value. RPBE, without dispersion, has the opposite sign to r²SCAN+rVV10."}, {"quantity": "energy for the atom to leave as its plain halide", "definition": "[the starting surface] → [the surface without its Zr atom and 4 F] + ZrF₄", "eV": {"r²SCAN+rVV10": 2.75, "HSE06-D3(BJ)": 2.41, "rev-vdW-DF2": 2.02, "RPBE": 0.52, "ωB97M-V": 2.74}, "agreement": "The 4 methods with dispersion agree on the sign, and span 0.73 eV, or 27% of r²SCAN+rVV10's value. RPBE, without dispersion, has the same sign as r²SCAN+rVV10."}, {"quantity": "energy of the whole removal from this site", "definition": "[the starting surface] + 3 Hhfac → [the surface without its Zr atom and 4 F] + ZrF(hfac)₃ + 3 HF", "eV": {"r²SCAN+rVV10": 2.23, "HSE06-D3(BJ)": 2.04, "rev-vdW-DF2": 1.83, "RPBE": 1.41, "ωB97M-V": 2.1}, "agreement": "The 4 methods with dispersion agree on the sign, and span 0.40 eV, or 18% of r²SCAN+rVV10's value. RPBE, without dispersion, has the same sign as r²SCAN+rVV10."}, {"quantity": "energy of the whole removal from the bulk crystal", "definition": "[one Zr atom's share of the bulk crystal] + 3 Hhfac → ZrF(hfac)₃ + 3 HF", "eV": {"r²SCAN+rVV10": 2.08, "HSE06-D3(BJ)": 1.91, "rev-vdW-DF2": 1.7, "RPBE": 1.27, "ωB97M-V": 1.98}, "agreement": "The 4 methods with dispersion agree on the sign, and span 0.38 eV, or 18% of r²SCAN+rVV10's value. RPBE, without dispersion, has the same sign as r²SCAN+rVV10."}], "notes": ["In the search for the surface with 3 hfac on its Zr atom and 3 F fewer, the learned potential met a form 0.36 eV below its own lowest, in which a ligand was no longer bonded to the reacting atom, and which DFT didn't calculate. That form was passed over, so the state may be metastable.", "With 3 hfac, the Zr atom has moved 2.3 Å from its site, and is already partly removed."], "states": {"about": "All of these are r²SCAN+rVV10's, unless a key names another method. An atom's number is its place in the cell, and a bonded neighbour is any atom within about 1.3 times the sum of the covalent radii. A slab's gap and edges are those of the whole thin slab at its k-points, surface states and underside included, so they aren't the material's own. Where a molecule has no bound empty level, its LUMO is a state of its box. The dipole is the whole cell's, and is positive where its positive end is on top. Numbers differ from state to state. Positions are those of the reacting atom, its ligands and their bonded neighbours, or of the atoms around a vacancy, with the vacuum along +z.", "each": [{"state": "the starting surface", "formula": "Zr₂₇F₁₀₈", "bonded_neighbours_Å": {"Zr17": "F112 1.88, F49 1.99, F70 2.06, F61 2.09, F73 2.10, F77 2.11"}, "bonds_that_tie_it_to_the_surface_Å": {"Zr17": [1.99, 2.06, 2.09, 2.1, 2.11]}, "bader_charges_e": {"Zr17": 2.89}, "gap_eV": {"r²SCAN+rVV10": 5.53, "HSE06-D3(BJ)": 7.02}, "band_edges_from_the_vacuum_eV": {"r²SCAN+rVV10": {"highest_filled": -10.1, "lowest_empty": -4.57}, "HSE06-D3(BJ)": {"highest_filled": -11.23, "lowest_empty": -4.21}}, "dipole_e_Å": 0.5, "positions_Å": "Zr17 1.14 2.70 14.74; F49 -0.49 1.56 14.67; F61 -0.09 4.36 14.44; F70 2.49 1.14 14.52; F73 2.74 4.02 14.41; F77 0.91 2.79 12.64; F112 1.22 2.90 16.60"}, {"state": "the surface with 2 hfac on its Zr atom and 2 F fewer", "formula": "Zr₂₇C₁₀H₂O₄F₁₁₈", "other_starts_relaxed_by_dft_lie_higher_by_eV": [0.08, 0.11, 0.16], "bonded_neighbours_Å": {"Zr17": "F77 1.99, F73 2.13, F111 2.14, O146 2.11, O160 2.15, O134 2.16, O148 2.18"}, "bonds_that_tie_it_to_the_surface_Å": {"Zr17": [1.99, 2.13, 2.14]}, "ligands'_bonds_to_metal_atoms_Å": ["hfac: O134–Zr17 2.16, O146–Zr17 2.11", "hfac: O148–Zr17 2.18, O160–Zr17 2.15"], "rise_from_its_starting_place_Å": 0.65, "bader_charges_e": {"Zr17": 2.83, "O134": -1.19, "O146": -1.21, "O148": -1.19, "O160": -1.2, "sum over the ligands": -1.29}, "gap_eV": {"r²SCAN+rVV10": 3.23, "HSE06-D3(BJ)": 4.08}, "dipole_e_Å": 0.91}, {"state": "the surface with 3 hfac on its Zr atom and 3 F fewer", "formula": "Zr₂₇C₁₅H₃O₆F₁₂₃", "other_starts_relaxed_by_dft_lie_higher_by_eV": [0.31, 0.31, 0.34, 0.35], "bonded_neighbours_Å": {"Zr17": "F61 2.10, F73 2.19, F70 2.19, O173 2.14, O161 2.17, O159 2.17, O147 2.17, O133 2.19"}, "bonds_that_tie_it_to_the_surface_Å": {"Zr17": [2.1, 2.19, 2.19]}, "ligands'_bonds_to_metal_atoms_Å": ["hfac: O133–Zr17 2.19, O145–Zr10 2.12", "hfac: O147–Zr17 2.17, O159–Zr17 2.17", "hfac: O161–Zr17 2.17, O173–Zr17 2.14"], "rise_from_its_starting_place_Å": 1.29, "bader_charges_e": {"Zr17": 2.82, "O133": -1.24, "O145": -1.22, "O147": -1.21, "O159": -1.22, "O161": -1.2, "O173": -1.21, "sum over the ligands": -2.0}, "gap_eV": {"r²SCAN+rVV10": 2.9, "HSE06-D3(BJ)": 3.72}, "band_edges_from_the_vacuum_eV": {"r²SCAN+rVV10": {"highest_filled": -7.54, "lowest_empty": -4.64}, "HSE06-D3(BJ)": {"highest_filled": -8.04, "lowest_empty": -4.32}}, "dipole_e_Å": 1.49, "positions_Å": "Zr10 4.02 5.55 13.92; Zr17 2.99 2.36 16.02; F61 2.48 1.00 14.51; F70 4.70 1.65 14.86; F73 3.05 3.78 14.36; O133 4.58 3.81 16.44; C134 5.03 4.53 17.37; C135 6.19 3.90 18.16; F136 5.88 2.64 18.52; F137 6.52 4.58 19.25; F138 7.27 3.84 17.36; C139 4.60 5.80 17.71; C140 3.67 6.49 16.93; C141 3.15 7.84 17.46; F142 2.75 7.71 18.74; F143 2.13 8.28 16.74; F144 4.13 8.74 17.43; O145 3.24 6.13 15.80; H146 4.99 6.28 18.60; O147 3.87 0.62 16.98; C148 3.86 0.16 18.15; C149 4.57 -1.19 18.32; F150 5.84 -0.96 18.68; F151 3.99 -1.92 19.28; F152 4.57 -1.89 17.20; C153 3.36 0.79 19.28; C154 2.96 2.11 19.20; C155 2.63 2.90 20.46; F156 1.40 3.44 20.36; F157 3.50 3.91 20.60; F158 2.67 2.15 21.57; O159 2.89 2.81 18.15; H160 3.39 0.29 20.24; O161 1.27 1.23 16.72; C162 0.18 1.54 17.26; C163 -0.56 0.34 17.88; F164 0.13 -0.05 18.97; F165 -0.62 -0.68 17.04; F166 -1.80 0.65 18.27; C167 -0.35 2.82 17.39; C168 0.34 3.88 16.83; C169 -0.19 5.31 17.00; F170 0.53 5.92 17.96; F171 -1.48 5.35 17.35; F172 -0.04 6.03 15.87; O173 1.43 3.83 16.20; H174 -1.31 2.97 17.86"}, {"state": "Hhfac", "formula": "C₅H₂O₂F₆", "bonded_neighbours_Å": {"H1": "O14 1.01"}, "bader_charges_e": {"H1": 0.65, "O14": -1.16}}, {"state": "HF", "formula": "HF", "bonded_neighbours_Å": {"H1": "F2 0.92"}, "bader_charges_e": {"H1": 0.72, "F2": -0.72}}, {"state": "the surface without its Zr atom and 4 F", "formula": "Zr₂₆F₁₀₄", "other_starts_relaxed_by_dft_lie_higher_by_eV": [0.15, 0.15, 0.18, 0.33], "bonded_neighbours_Å": {"F58": "Zr11 1.89", "F73": "Zr9 2.07, Zr12 2.27", "F67": "Zr14 1.88", "F107": "Zr10 1.88", "Zr11": "F58 1.89, F71 2.02, F105 2.02, F70 2.05, F44 2.08, F59 2.09", "Zr10": "F107 1.88, F55 2.07, F75 2.08, F56 2.09, F57 2.11, F52 2.13, F110 2.28", "Zr5": "F113 1.87, F95 1.99, F102 2.05, F40 2.07, F38 2.07, F94 2.14", "Zr12": "8 F at 2.07 to 2.27"}, "gap_eV": {"r²SCAN+rVV10": 5.57, "HSE06-D3(BJ)": 7.06}, "dipole_e_Å": 0.59, "positions_Å": "Zr5 -2.68 0.66 13.76; Zr10 4.08 5.87 13.94; Zr11 -1.80 5.21 13.11; Zr12 3.36 3.15 10.77; F58 -1.34 3.99 14.48; F67 3.82 1.12 14.95; F73 1.38 3.25 11.87; F107 3.25 5.22 15.50"}, {"state": "ZrF(hfac)₃", "formula": "ZrC₁₅H₃O₆F₁₉", "other_starts_relaxed_by_dft_lie_higher_by_eV": [0.1], "bonded_neighbours_Å": {"Zr1": "F2 1.90, O15 2.15, O43 2.15, O17 2.15, O29 2.20, O31 2.20, O3 2.20"}, "bader_charges_e": {"Zr1": 2.76, "F2": -0.67, "O3": -1.22, "O15": -1.2, "O17": -1.2, "O29": -1.22, "O31": -1.22, "O43": -1.2}, "homo_lumo_gap_eV": {"r²SCAN+rVV10": 3.24, "HSE06-D3(BJ)": 4.08}, "positions_Å": "Zr1 10.40 11.60 11.39; F2 9.70 13.21 12.12; O3 11.39 11.11 9.50; C4 10.95 10.79 8.36; C5 12.00 10.17 7.44; F6 12.50 9.07 8.01; F7 11.51 9.85 6.24; F8 13.01 11.03 7.26; C9 9.64 10.97 7.91; C10 8.71 11.60 8.73; C11 7.30 11.88 8.20; F12 7.13 11.44 6.95; F13 7.04 13.19 8.23; F14 6.40 11.26 8.98; O15 8.90 12.02 9.91; H16 9.37 10.67 6.91; O17 12.19 12.80 11.36; C18 13.42 12.52 11.26; C19 14.29 13.73 10.88; F20 15.59 13.41 10.81; F21 13.91 14.20 9.69; F22 14.14 14.70 11.78; C23 14.01 11.28 11.47; C24 13.22 10.21 11.88; C25 13.87 8.86 12.19; F26 13.35 7.91 11.40; F27 13.63 8.52 13.46; F28 15.20 8.87 12.01; O29 11.98 10.21 12.05; H30 15.07 11.17 11.37; O31 9.52 9.65 10.91; C32 9.31 8.62 11.60; C33 9.01 7.37 10.76; F34 10.03 7.13 9.92; F35 7.91 7.58 10.02; F36 8.81 6.28 11.50; C37 9.32 8.54 12.99; C38 9.52 9.69 13.74; C39 9.45 9.61 15.27; F40 8.51 10.43 15.73; F41 9.19 8.38 15.71; F42 10.63 10.00 15.79; O43 9.74 10.85 13.30; H44 9.12 7.60 13.48"}, {"state": "ZrF₄", "formula": "ZrF₄", "bonded_neighbours_Å": {"Zr1": "F5 1.90, F3 1.90, F2 1.90, F4 1.90"}, "bader_charges_e": {"Zr1": 2.75, "F5": -0.69}}]}, "run_times": ["r²SCAN+rVV10 relaxation in our DFT code, with the learned potential PET-MAD choosing the steps, 20 runs (130 to 174 atoms): 48 to 413 s each on 16 vCPUs (AMD EPYC, Intel Xeon).", "r²SCAN+rVV10 single point in our DFT code, with a search for lower electronic states, 20 runs (130 to 174 atoms): 89 to 960 s each on 16 vCPUs (AMD EPYC, AMD EPYC 9755, Intel Xeon).", "search for low forms with the learned potential PET-MAD and D3(BJ), 9 runs (130 to 174 atoms): 2,089 to 6,938 s each on 16 vCPUs (AMD EPYC, Intel Xeon).", "search for low forms with the learned potential PET-MAD and D3(BJ) (135 atoms): 2,997 s on 32 vCPUs (AMD EPYC).", "rev-vdW-DF2 single point in our DFT code, with a search for lower electronic states, 5 runs (130 to 174 atoms): 48 to 131 s each on 16 vCPUs (AMD EPYC, Intel Xeon).", "RPBE single point in our DFT code, with a search for lower electronic states, 5 runs (130 to 174 atoms): 39 to 155 s each on 16 vCPUs (AMD EPYC, Intel Xeon).", "HSE06-D3(BJ) single point in our DFT code, with a search for lower electronic states, 3 runs (130 to 135 atoms): 20 to 23 s each on one H200.", "ωB97M-V single point in our DFT code, with a search for lower electronic states (135 atoms): 58 s on one H100.", "HSE06-D3(BJ) single point in our DFT code, with a search for lower electronic states, 2 runs (161 to 174 atoms): 834 to 1,588 s each on 16 vCPUs (AMD EPYC 9755, Intel Xeon).", "a run of our DFT code that needed more memory, 2 runs (161 to 174 atoms): 796 to 2,185 s each on 16 vCPUs (AMD EPYC, AMD EPYC 9755).", "ωB97M-V single point in our DFT code, with a search for lower electronic states, 2 runs (161 to 174 atoms): 1,471 to 2,930 s each on 32 vCPUs (AMD EPYC, AMD EPYC 9755).", "search for a molecule's low forms with the learned potential OrbMol-v2, 4 runs (2 to 44 atoms): 13 to 651 s each on 8 vCPUs (AMD EPYC, Intel Xeon).", "r²SCAN+rVV10 relaxation of a molecule in our DFT code, with the learned potential OrbMol-v2 choosing the steps, 5 runs (2 to 44 atoms): 12 to 122 s each on 16 vCPUs (AMD EPYC).", "r²SCAN+rVV10 single point of a molecule in our DFT code, with a search for lower electronic states, 3 runs (15 to 44 atoms): 29 to 102 s each on 16 vCPUs (AMD EPYC).", "rev-vdW-DF2 single point of a molecule in our DFT code, with a search for lower electronic states, 2 runs (15 to 44 atoms): 20 to 68 s each on 16 vCPUs (AMD EPYC).", "RPBE single point of a molecule in our DFT code, with a search for lower electronic states, 2 runs (15 to 44 atoms): 13 to 31 s each on 16 vCPUs (AMD EPYC).", "HSE06-D3(BJ) single point of a molecule in our DFT code, with a search for lower electronic states, 3 runs (5 to 44 atoms): 12 to 19 s each on one H200.", "ωB97M-V single point of a molecule in our DFT code, with a search for lower electronic states, 3 runs (5 to 44 atoms): 14 to 46 s each on one H200.", "r²SCAN+rVV10 single point of a molecule in our DFT code, with a search for lower electronic states, 2 runs (2 to 5 atoms): 32 to 44 s each on 8 vCPUs (AMD EPYC).", "rev-vdW-DF2 single point of a molecule in our DFT code, with a search for lower electronic states, 2 runs (2 to 5 atoms): 18 to 20 s each on 8 vCPUs (AMD EPYC).", "RPBE single point of a molecule in our DFT code, with a search for lower electronic states, 2 runs (2 to 5 atoms): 9 to 12 s each on 8 vCPUs (AMD EPYC).", "HSE06-D3(BJ) single point of a molecule in our DFT code, with a search for lower electronic states (2 atoms): 19 s on 8 vCPUs (AMD EPYC).", "ωB97M-V single point of a molecule in our DFT code, with a search for lower electronic states (2 atoms): 66 s on 8 vCPUs (AMD EPYC).", "ωB97M-V single point in our DFT code, with a search for lower electronic states, 2 runs (130 atoms): 57 to 63 s each on one H200.", "r²SCAN+rVV10 single point of the bulk crystal in our DFT code, with a search for lower electronic states (30 atoms): 18 s on 16 vCPUs (AMD EPYC).", "rev-vdW-DF2 single point of the bulk crystal in our DFT code, with a search for lower electronic states (30 atoms): 11 s on 16 vCPUs (AMD EPYC).", "RPBE single point of the bulk crystal in our DFT code, with a search for lower electronic states (30 atoms): 10 s on 16 vCPUs (AMD EPYC).", "HSE06-D3(BJ) single point of the bulk crystal in our DFT code, with a search for lower electronic states (30 atoms): 23 s on one H200.", "ωB97M-V single point of the bulk crystal in our DFT code, with a search for lower electronic states (30 atoms): 36 s on one H200."]}